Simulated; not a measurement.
{"property": "core-level binding energies and their shifts (XPS)", "surface": "bare Rh(111)", "species": "What this step leaves on the surface.", "step": "Dissociative adsorption, on bare Rh(111): SiMe₃(NMe₂) dissociates at its bond to NMe₂", "equation": "SiMe₃(NMe₂) → SiMe₃* + NMe₂*", "notation": "A star marks what is bound to the surface. Me is methyl and NMe₂ is dimethylamido.", "molecules": ["SiMe₃(NMe₂), (dimethylamino)trimethylsilane (DMATMS)"], "structure_from": "r²SCAN+rVV10 in our DFT code relaxed it, after a search with a learned potential. In that functional the step's energy is -1.93 eV, where a negative one is downhill. That doesn't show that the step occurs, and the product may have lower forms.", "series": ["Core levels after a step on several surfaces: SiMe₃(NMe₂) dissociates at its bond to NMe₂, changing the surface", "Core levels after a step on bare Rh(111): SiMe₃L dissociates at its bond to L, changing the ligand L"], "slab": "The slab was cut from the bulk crystal, with 4 atomic layers. The lowest 2 are held at the bulk's places. Here its cell has 64 Rh, Si, 5 C, 15 H and N in all, on 0.99 nm², which makes 1.01 of the added species per nm².", "definition": "A binding energy is the energy that takes one electron out of that atom's core shell, with the other electrons relaxed and the nuclei held, as in the main line of an X-ray photoelectron spectrum (XPS). It counts from the Fermi level. For a shift from a gas, the clean face's work function is added. A shift is this line less the other, so that a positive one is a higher binding energy. Its initial-state part is the change in the depth of the shell's Kohn–Sham level without a hole, and its final-state part is the rest, which is negative where the hole is better screened. Satellites, multiplets and vibrations are left out.", "method": "Plane-wave PAW DFT in VASP 6.6.1, in r²SCAN, RPBE and PBEsol, all on that one structure, with a cutoff of 450 eV, real-space projectors, Gaussian smearing of 0.15 eV, a Γ-centred 3×3 mesh, and the Coulomb kernel cut off across the vacuum. The PAW files are Rh, Si_GW, C, H and N_GW. Each energy is the difference of two self-consistent total energies, with and without the hole (ΔSCF). The hole is spherical and has no spin, and the rest of the core is frozen. The runs have no spin. The electron goes to the Fermi level. Our own classical correction, for a charge and its mirror image with the calculated dipole, takes out the repulsion of the hole's periodic images. Charges are Bader's, from critic2, and count the hole's own. They're only a rough guide to a shift, since a hole makes its atom's basin swell, and the border between two atoms of one element moves easily. So a species' gain of Bader electrons overstates what the hole draws from the slab, most of all where its atom is bonded to the surface. A bond here is a distance within about 0.4 Å of the sum of two covalent radii. For H that is 0.3 Å, so a line's fragment may be named without an H that bridges to the surface.", "scale": "The calculation gives only differences, so each functional is made to match one measured line of each element, which no shift depends on: Si 2p3/2 at 107.1 eV in SiH4 gas (our estimate from the 107.3 eV that Ozaki et al., 2016 give for Si 2p, which we take for the doublet's centre); N 1s at 405.52 eV in NH3 gas (as given by Jana and Herbert, 2023); C 1s at 290.84 eV in CH4 gas (as given by Wang and Chong, 2025); Rh 3d5/2 at 307.2 eV from the Fermi level in rhodium (as given by the X-Ray Data Booklet).", "known_errors": "Our lab check was on faces of metals, clean and with atoms or small molecules. r²SCAN missed 19 measured shifts of the substrate's own top atoms by 0.07 eV on average, or 20% of their mean size (RPBE by 0.06 eV and PBEsol by 0.06 eV), and by 0.1 at most, and had the right sign in 15 of the 15 of 0.2 eV or more. It missed 34 binding energies by 0.20 eV on average, or 0.05% (RPBE by 0.26 eV and PBEsol by 0.27 eV), and by 0.7 at most. In a change of those from one species or surface to another it missed by 0.29 eV, or 23% of the changes' mean size. That met our own marks. It had no case like this one, with such a species on this sort of substrate, so these values' errors may be larger. On the molecules by which we chose the PAW files, r²SCAN's shifts differed on average from those of all-electron PySCF, whose whole core relaxes, by 0.18 eV for Si (7%; 6 molecules; 0.11 eV in the final-state part alone), 0.04 eV for N (1%; 8 molecules; 0.02 eV in the final-state part alone) and 0.05 eV for C (1%; 10 molecules; 0.03 eV in the final-state part alone). No all-electron calculation has tested the frozen core of Rh. In tests on Al, Cu or Ru, a line moved by 0.02 eV on average and 0.07 at most with the holes twice as far apart, at the same coverage (6 holes, in PBEsol); by 0.01 eV on average and 0.02 at most with a finer k-mesh (6 holes, in PBEsol); by 0.04 eV on average and 0.14 at most with a cutoff of 600 eV and exact projectors (6 holes, in r²SCAN). At the top of a tall species the holes' distance moved one by 0.11 eV. No thicker slab of a metal was tested. No shift of a surface species from a free molecule was checked against measurements, and such a one also has the error of the face's vacuum level. The lines are for this coverage, and include the field of the species in the other cells. In three PBEsol tests outside metals, a quarter of the coverage moved a line by 0.14 to 0.37 eV, or 14 to 27% of the species' change to the vacuum level. A line also depends on its structure: bonds 0.02 Å shorter moved one molecule's Hf 4f by 0.22 eV.", "substrate": {"about": "Its own lines are of a hole in a supercell of 64 atoms of the bulk crystal, at the slab's calculated lattice. The scales' crystals have lattices of their own, so even a pure metal's line can differ a little from the one that sets its scale.", "binding_energy_eV": {"Rh 3d5/2": {"r²SCAN": 307.22, "RPBE": 307.22, "PBEsol": 307.22}}, "clean_face's_work_function_eV": {"r²SCAN": 5.14, "RPBE": 4.97, "PBEsol": 5.29}, "work_function_with_the_species_in_r²SCAN_eV": 4.17}, "lines": [{"line": "Si 2p3/2", "atom": "Si1", "which_is": "Si in C3H9Si, bonded to 3 C, and to Rh of the surface", "atoms_like_it_with_itself": 1, "bond_lengths_ang": {"C": [1.89, 1.89, 1.89], "surface Rh": [2.34]}, "height_over_the_clean_face's_outermost_heavy_atom_ang": 2.4, "binding_energy_eV": {"r²SCAN": 99.05, "RPBE": 99.1, "PBEsol": 99.1}, "shifts": [{"from": "free SiMe3(NMe2)'s Si bonded to N and 3 C", "eV": {"r²SCAN": -1.67, "RPBE": -1.72, "PBEsol": -1.47}, "initial-state_part_in_r²SCAN_eV": 0.96, "final-state_part_in_r²SCAN_eV": -2.63}], "in_r²SCAN": {"bader_charge_without_and_with_the_hole_e": [2.44, 1.39], "species'_gain_of_bader_electrons_with_the_hole": 1.08, "correction_for_the_hole's_images_already_included_eV": -0.03}}, {"line": "N 1s", "atom": "N2", "which_is": "N in C2H6N, bonded to 2 C, and to 2 Rh of the surface", "atoms_like_it_with_itself": 1, "bond_lengths_ang": {"C": [1.46, 1.47], "surface Rh": [2.08, 2.09]}, "height_over_the_clean_face's_outermost_heavy_atom_ang": 1.8, "binding_energy_eV": {"r²SCAN": 398.39, "RPBE": 398.46, "PBEsol": 398.63}, "shifts": [{"from": "free SiMe3(NMe2)'s N bonded to 2 C and Si", "eV": {"r²SCAN": -0.21, "RPBE": -0.27, "PBEsol": 0.03}, "initial-state_part_in_r²SCAN_eV": 3.31, "final-state_part_in_r²SCAN_eV": -3.52}], "in_r²SCAN": {"bader_charge_without_and_with_the_hole_e": [-1.02, -1.1], "species'_gain_of_bader_electrons_with_the_hole": 0.77, "correction_for_the_hole's_images_already_included_eV": -0.01}}, {"line": "C 1s", "atom": "C3", "which_is": "C in C2H6N, bonded to 3 H and N", "atoms_like_it_with_itself": 2, "bond_lengths_ang": {"H": [1.1, 1.1, 1.11], "N": [1.47]}, "height_over_the_clean_face's_outermost_heavy_atom_ang": 2.6, "binding_energy_eV": {"r²SCAN": 285.04, "RPBE": 285.02, "PBEsol": 284.97}, "shifts": [{"from": "free SiMe3(NMe2)'s C bonded to 3 H and N", "eV": {"r²SCAN": -0.98, "RPBE": -1.09, "PBEsol": -0.88}, "initial-state_part_in_r²SCAN_eV": 1.7, "final-state_part_in_r²SCAN_eV": -2.68}], "in_r²SCAN": {"bader_charge_without_and_with_the_hole_e": [0.35, -0.74], "species'_gain_of_bader_electrons_with_the_hole": 0.6, "correction_for_the_hole's_images_already_included_eV": -0.03}}, {"line": "C 1s", "atom": "C4", "which_is": "C in C3H9Si, bonded to 3 H and Si", "atoms_like_it_with_itself": 3, "bond_lengths_ang": {"H": [1.09, 1.1, 1.1], "Si": [1.89]}, "height_over_the_clean_face's_outermost_heavy_atom_ang": 3.1, "binding_energy_eV": {"r²SCAN": 283.29, "RPBE": 283.33, "PBEsol": 283.25}, "shifts": [{"from": "free SiMe3(NMe2)'s C bonded to 3 H and Si", "eV": {"r²SCAN": -1.25, "RPBE": -1.36, "PBEsol": -1.2}, "initial-state_part_in_r²SCAN_eV": 0.96, "final-state_part_in_r²SCAN_eV": -2.21}], "in_r²SCAN": {"bader_charge_without_and_with_the_hole_e": [-0.73, -1.4], "species'_gain_of_bader_electrons_with_the_hole": 0.59, "correction_for_the_hole's_images_already_included_eV": -0.07}}, {"line": "Rh 3d5/2", "atom": "Rh5", "which_is": "surface Rh bonded to 9 Rh, and to Si of the species", "atoms_like_it_with_itself": 1, "bond_lengths_ang": {"Rh": "2.67 to 2.72", "species Si": [2.34]}, "height_over_the_clean_face's_outermost_heavy_atom_ang": 0.1, "binding_energy_eV": {"r²SCAN": 307.02, "RPBE": 306.99, "PBEsol": 306.95}, "shifts": [{"from": "the substrate's own line", "eV": {"r²SCAN": -0.2, "RPBE": -0.23, "PBEsol": -0.27}, "initial-state_part_in_r²SCAN_eV": -0.48, "final-state_part_in_r²SCAN_eV": 0.28}], "in_r²SCAN": {"bader_charge_without_and_with_the_hole_e": [-0.49, -0.53], "correction_for_the_hole's_images_already_included_eV": 0.0}}, {"line": "Rh 3d5/2", "atom": "Rh6", "which_is": "surface Rh bonded to 9 Rh, and to N of the species", "atoms_like_it_with_itself": 2, "bond_lengths_ang": {"Rh": "2.61 to 2.77", "species N": [2.09]}, "height_over_the_clean_face's_outermost_heavy_atom_ang": 0.1, "binding_energy_eV": {"r²SCAN": 307.16, "RPBE": 307.12, "PBEsol": 307.11}, "shifts": [{"from": "the substrate's own line", "eV": {"r²SCAN": -0.06, "RPBE": -0.1, "PBEsol": -0.1}, "initial-state_part_in_r²SCAN_eV": -0.23, "final-state_part_in_r²SCAN_eV": 0.17}], "in_r²SCAN": {"bader_charge_without_and_with_the_hole_e": [0.11, -0.01], "correction_for_the_hole's_images_already_included_eV": 0.0}}], "agreement_of_the_functionals": {"shifts_whose_sign_they_agree_on": 4, "shifts_whose_sign_they_disagree_on": 0, "other_shifts_within_0.1_eV_of_zero_in_one_or_more": 2, "their_mean_span": "0.17 eV, or 23% of the shifts' mean size"}, "clean_face's_top_atoms'_binding_energies_in_r²SCAN_eV": ["Rh bonded to 9 Rh, 0.0 Å deep: 306.79", "Rh bonded to 12 Rh, 2.2 Å deep: 307.41"], "structure": {"about": "In Å, with z along the outward normal. The atoms with lines are numbered, and the rest of the species and the slab's nearest atoms follow.", "cell_ang": [[10.714, 0.0, 0.0], [-5.357, 9.279, 0.0], [0.0, 0.0, 21.0]], "atoms": ["Si1 0.00 0.00 0.00", "N2 -4.75 -3.58 -0.66", "C3 -3.75 -4.19 0.22", "C4 -1.28 1.20 0.70", "Rh5 -0.04 -0.10 -2.34", "Rh6 -4.06 -2.46 -2.29", "C -0.38 -1.69 0.76", "H -1.34 -2.07 0.40", "H 0.38 -2.43 0.50", "H -0.42 -1.61 1.85", "C 1.67 0.55 0.70", "H 2.49 -0.09 0.35", "H 1.65 0.49 1.79", "H 1.92 1.57 0.41", "H -1.16 2.21 0.29", "H -1.17 1.26 1.79", "H -2.30 0.88 0.48", "C -5.78 -3.00 0.20", "H -6.23 -3.78 0.82", "H -6.59 -2.52 -0.38", "H -5.34 -2.22 0.84", "H -2.90 -4.63 -0.34", "H -4.20 -5.00 0.81", "H -3.33 -3.43 0.89", "Rh -5.37 -4.72 -2.30", "Rh -6.78 -2.40 -2.45", "Rh -2.67 -4.77 -2.44", "Rh 2.63 -0.09 -2.42", "Rh 1.30 2.21 -2.42", "Rh 1.28 -2.42 -2.43", "Rh -1.37 -2.42 -2.42", "Rh -1.38 2.23 -2.41", "Rh -2.74 -0.11 -2.41", "Rh -1.39 0.67 -4.57", "Rh -0.05 -1.64 -4.59", "Rh 1.28 0.68 -4.59", "Rh -5.40 -0.09 -2.42", "Rh -2.74 -1.66 -4.54", "Rh -4.07 -3.96 -4.59", "Rh -5.39 -1.65 -4.58", "Rh 2.62 -4.75 -2.42", "Rh -0.03 -4.74 -2.42", "Rh -1.37 -7.07 -2.42"]}, "run_times": ["the ground state of a slab in VASP, in PBEsol and then RPBE and then r²SCAN (86 atoms): 1,752 s on 16 vCPUs (AMD EPYC).", "a core hole of a slab in VASP, in PBEsol and then RPBE and then r²SCAN, 6 runs (86 atoms): 1,168 to 2,420 s each on 16 vCPUs (AMD EPYC)."]}